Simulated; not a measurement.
{"formula": "SrTe3S6", "space_group": "Cmc2_1", "property": "lattice thermal conductivity", "of": {"temperature_K": 300}, "method": {"name": "harmonic phonons by finite displacements in r²SCAN+rVV10", "program": "Our DFT code for the forces and phonopy 4.13 for the interpolation, with our own scripts for the force constants and sums", "known_error": "In our tests of r²SCAN, 11 of 136 crystals with a measured structure had an imaginary mode, and in 7 crystals whose lowest mode was at 20i to 73i cm⁻¹, VASP's lay within 9 cm⁻¹ of it."}, "notes": ["Wavevectors q are in the reciprocal axes of the conventional cell.", "The values leave out spin–orbit coupling.", "The remaining notes are on the crystal's structure and ground state.", "Without spin–orbit coupling, a narrow gap in r²SCAN+rVV10 of a compound of Sb, Te, Hg or Tl can be too wide as well as too narrow."], "caution": "Some of these results are doubtful; see the notes after them.", "values": {"conductivity_W_per_m_K": null}, "structure": {"cell": {"a": 10.188, "b": 14.487, "c": 7.084}, "sites": [["Sr", "4a", 0, 0.2288, 0], ["Te", "4a", 0, 0.0536, 0.398], ["Te", "8b", 0.1713, 0.4249, 0.6768], ["S", "4a", 0, 0.3159, 0.5465], ["S", "4a", 0, 0.4327, 0.9666], ["S", "8b", 0.1728, 0.0688, 0.8665], ["S", "8b", 0.2078, 0.1954, 0.3229]], "relaxed_in": "r²SCAN+rVV10", "starting_structure": "a calculated one from the Alexandria database"}, "ground_state": {"method": "r²SCAN+rVV10", "program": "our DFT code", "energy_above_hull_meV_per_atom": 79, "magnetic_order": "none"}, "notes_on_the_results": {"notes": ["No conductivity was calculated, since the Boltzmann equation needs every phonon to be real.", "There are imaginary modes at 4 of the 6 wavevectors that were calculated. The lowest calculated mode is 24i cm⁻¹ at q = (1/2, 1/2, 0). It has 66% of its kinetic energy on Te and 26% on S. Te moves furthest. So the crystal would probably distort at 0 K, unless zero-point motion prevents it. Heat can make such a structure stable, which harmonic phonons can't show."]}, "run_times": {"this_property": ["Our DFT code, r²SCAN+rVV10 single point, 146 runs: from 21 s (20 atoms, 128 k-points) to 3.1 min (40 atoms, 64 k-points) on 16 vCPUs, summing to 2.5 h.", "Our DFT code, r²SCAN DFPT permittivity and Born charges with their ground state (20 atoms, 54 k-points, further k-points of its own for the field's response): 85 s on 16 vCPUs (AMD EPYC).", "phonopy, phonon spectrum and thermal properties from given force constants (20 atoms): 4 s on 4 vCPUs (AMD EPYC).", "phonopy, phonon density of states from given force constants (20 atoms): 3 s on 4 vCPUs (AMD EPYC).", "Together these used 41 vCPU-hours."]}}